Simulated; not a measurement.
{"formula": "Li4MnGeO6", "space_group": "C2", "property": "refractive index and optical absorption", "method": {"name": "r²SCAN+U by independent particles, moved to HSE06's gap, without excitons, local fields, phonons or spin–orbit coupling", "program": "dft", "known_error": "We have no test on magnets, and in our tests on 54 other crystals with direct gaps over 1.2 eV, it missed the refractive index measured below the gap by 3% on average."}, "notes": ["In a magnet one shift for all transitions is crude, and those within an ion's own shell, which colour many such crystals, are missing.", "The onsets share the error of HSE06's gap. In our tests on 44 magnetic insulators of 3d metals, HSE06 missed the measured gap, mostly an edge of absorption, by 0.7 eV on average, and was usually too wide.", "The remaining notes are on the crystal's structure and ground state.", "In our tests on oxides, the gap in r²SCAN with a U missed measured ones by 0.5 eV on average, and was about as often too wide as too narrow.", "r²SCAN+U can choose the wrong magnetic order, or give one to a crystal that really has none."], "structure": {"cell": {"a": 4.937, "b": 8.535, "c": 5.023, "beta": 109.43}, "sites": [["Li", "2a", 0, 0, 0], ["Li", "2a", 0, 0.3214, 0], ["Li", "2a", 0, 0.6545, 0], ["Li", "2b", 0, 0.1597, 0.5], ["Mn", "2b", 0, 0.4922, 0.5], ["Ge", "2b", 0, 0.8266, 0.5], ["O", "4c", 0.216, 0.6605, 0.726], ["O", "4c", 0.2441, 0.839, 0.2776], ["O", "4c", 0.2459, 0.4797, 0.277]], "relaxed_in": "r²SCAN+U (U = 1.7 eV on Mn)", "starting_structure": "a calculated one from the Open Quantum Materials Database"}, "values": {"refractive_index_at_long_wavelengths": 2.01, "electronic_permittivity": 4.03, "refractive_index_at_589_nm": 2.07, "refractive_index_at_589_nm_by_polarisation": {"perpendicular to the ab plane": 1.99, "nearly perpendicular to the ac plane": 2.1, "at 6° from a": 2.11}, "birefringence_at_long_wavelengths": 0.109, "birefringence_at_589_nm": 0.126, "abbe_number": 23, "onset_of_direct_absorption_at_1_per_μm_eV": 4.51, "onset_above_band_gap_eV": 0.18, "onset_of_direct_absorption_at_10_per_μm_eV": 4.59, "direct_absorption_at_589_nm_per_μm": 0, "efficiency_of_an_ideal_solar_cell_0.5_μm_thick_by_direct_absorption_percent": 0.0}, "ground_state": {"method": "r²SCAN+U", "program": "dft", "energy_above_hull_meV_per_atom": 1, "magnetic_order": "antiferromagnetic"}, "notes_on_the_results": {"notes": ["Every transition is moved up by 1.23 eV, which makes the least direct gap 4.50 eV, as in HSE06. The band gap in HSE06 is 4.33 eV, and without phonons nothing is absorbed between the two.", "The transition across r²SCAN+U's least direct gap is weak: its Kane energy 2|p|²/m is 0.18 eV, as a mean over polarisations. The first transition at that point whose mean Kane energy is 1 eV or more lies 2.71 eV higher. But absorption is strong just above that gap, so the transition across the least direct gap doesn't describe the edge.", "The polarisations' onsets lie close together: their spread, from where one reaches 1 per μm to where all do, is 0.05 eV.", "Up to 11 eV, the mean ε₂, smoothed by 0.1 eV, has peaks of 4.7 at 4.9 eV, 4.5 at 5.4 eV, 4.9 at 6.5 eV and 2.5 at 8.1 eV."]}, "run_times": {"this_property": ["HSE06 single point with band energies (24 atoms, 32 k-points, bands at 4 k-points, spin-polarised): 63 s on 16 vCPUs (Intel Xeon).", "r²SCAN+U single point with independent-particle optics (24 atoms, 256 k-points, 140 bands, k·p interpolation between the k-points, spin-polarised): 3.2 min on 16 vCPUs (Intel Xeon).", "r²SCAN+U single point with independent-particle optics (24 atoms, 256 k-points, 1 k-point for the optics, 43 empty bands, spin-polarised): 70 s on 16 vCPUs (Intel Xeon).", "Together these used 87 vCPU-minutes."]}}